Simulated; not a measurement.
{"formula": "TaS4", "space_group": "C2/c", "property": "dielectric response", "method": {"name": "r²SCAN perturbation theory for the field, and r²SCAN+rVV10 finite displacements for the vibrations, at 0 K", "program": "dft", "known_error": "In our tests against measurements, in r²SCAN, electronic permittivities over 5, in transition metals' compounds, were typically 16% too high (12 crystals), and static ones under 20 in those compounds were 13% off (10, mostly measured at room temperature)."}, "notes": ["In our tests on crystals that have gaps under 1.5 eV and no Pb or Bi, the electronic permittivity was up to 40% off.", "The indices and the reflectance, at normal incidence, hold well below the gap and above the vibrations, and the polarisability is by Clausius and Mossotti's relation. A single permittivity is a mean over directions, and the single index and the reflectance follow from the mean electronic permittivity. The principal indices are listed lowest first, and the birefringence is their spread.", "Tensors have x along a and y in the plane of a and b, and a Born tensor is that of the atom at its site's listed position, with a row for each direction of the field. An element's sites are numbered in the structure's order.", "The listed frequencies are harmonic, at Γ and transverse, with each degenerate set given once. Stability away from Γ wasn't calculated.", "The values leave out spin–orbit coupling."], "caution": "Some of these results are doubtful; see the notes after them.", "values": {"static_permittivity": 7.72, "electronic_permittivity": 7.27, "ionic_permittivity": 0.45, "refractive_index": 2.7, "principal_refractive_indices": [2.332, 2.342, 3.3], "birefringence": 0.968, "reflectance_below_the_gap": 0.211, "electronic_polarisability_Å3_per_formula_unit": 18.0, "static_permittivity_tensor": [[9.93, 0, 2.92], [0, 5.55, 0], [2.92, 0, 7.7]], "electronic_permittivity_tensor": [[9.17, 0, 2.52], [0, 5.44, 0], [2.52, 0, 7.2]], "born_charges_e": [{"site": "Ta", "mean": 1.55, "tensor": [[2.51, 0.11, 0.87], [0.17, 0.44, -0.42], [0.96, -0.35, 1.7]]}, {"site": "S1", "mean": -0.52, "tensor": [[-0.97, -0.25, -0.06], [0.03, -0.07, -0.07], [-0.53, 0.23, -0.51]]}, {"site": "S2", "mean": -0.49, "tensor": [[-0.79, 0.15, -0.53], [0.07, -0.02, 0.06], [-0.1, -0.3, -0.67]]}, {"site": "S3", "mean": -0.58, "tensor": [[-0.64, 0.1, -0.11], [-0.06, -0.43, 0.28], [-0.15, -0.19, -0.68]]}, {"site": "S4", "mean": 0.04, "tensor": [[-0.11, -0.24, -0.17], [-0.11, 0.07, 0.42], [-0.19, 0.71, 0.16]]}], "infrared_active_frequencies_cm-1": [66, 72, 90, 115, 124, 142, 149, 211, 220, 220, 224, 259, 263, 277, 283, 288, 307, 314, 314, 317, 343, 355, 517, 518, 519, 525], "permittivity_that_each_adds": [0.01, 0.01, 0.04, 0.0, 0.0, 0.0, 0.0, 0.13, 0.02, 0.0, 0.0, 0.0, 0.0, 0.0, 0.0, 0.1, 0.02, 0.07, 0.0, 0.01, 0.0, 0.0, 0.0, 0.01, 0.01, 0.0], "other_optical_frequencies_cm-1": [43, 67, 74, 115, 121, 138, 143, 152, 164, 173, 207, 212, 225, 230, 266, 273, 284, 286, 290, 293, 302, 305, 313, 315, 318, 319, 350, 510, 512, 520, 525], "highest_polar_longitudinal_frequency_cm-1": 525}, "structure": {"cell": {"a": 13.275, "b": 10.452, "c": 7.011, "beta": 113.38}, "sites": [["Ta", "8f", 0.1327, 0.2486, 0.3824], ["S", "8f", 0.0094, 0.3474, 0.0191], ["S", "8f", 0.0291, 0.1504, 0.037], ["S", "8f", 0.228, 0.1907, 0.7578], ["S", "8f", 0.2476, 0.0594, 0.5538]], "relaxed_in": "r²SCAN+rVV10", "starting_structure": "a guess, made by putting other elements into another crystal's structure, and relaxing or resizing it with learned potentials"}, "ground_state": {"method": "r²SCAN+rVV10", "program": "dft", "energy_above_hull_meV_per_atom": 67, "magnetic_order": "none"}, "notes_on_the_results": {"notes": ["The least direct gap is only 0.75 eV in r²SCAN+rVV10, whose gaps are usually too narrow, so the electronic permittivity and the figures that grow with it may be too large. In our tests r²SCAN's ε∞ was 7% above measurement in GaAs, but 29% in Cu₂O, whose band edge has d states.", "Of the 0.45 that the ions add to the mean permittivity, 0.13 comes from the vibration at 211 cm⁻¹ (kinetic energy 87% S and 13% Ta), 0.10 from that at 288 cm⁻¹ (80% S and 20% Ta) and 0.07 from that at 314 cm⁻¹ (92% S). The polar vibrations' mean frequency, weighted by what each adds and taken over inverse squares, is 187 cm⁻¹. That leaves out those under 72 cm⁻¹, which together add only 0.01.", "The lowest optical vibration's kinetic energy is 99% S, and the highest one's 100% S.", "The structure's symmetry forbids piezoelectricity.", "The remaining notes are on the crystal's structure and ground state.", "Learned potentials relaxed some other structures of this formula and put them higher, and DFT didn't calculate them, so one may still be lower.", "At its size, the gap in r²SCAN+rVV10 is typically 20 to 40% too narrow, by our tests, and can be under half the real one."]}, "run_times": {"this_property": ["r²SCAN+rVV10 finite-difference Γ-point phonons with their ground state (20 atoms, 96 k-points): 5.8 min on 16 vCPUs (AMD EPYC).", "r²SCAN DFPT permittivity and Born charges with their ground state (20 atoms, 96 k-points, further k-points of its own for the field's response): 2.5 min on 16 vCPUs (AMD EPYC).", "Together these used 2.2 vCPU-hours."]}}